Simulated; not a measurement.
{"series": "Ions by the loss of H from MH(OMe)3, in the gas", "what_changes": "the central atom, M", "about": "These values are gathered from the members' own records, and the series may have further members that aren't given here. A pair of members is compared in the methods that have both. The methods disagree on it if two put it in opposite orders, each by more than any stated margin, and it's otherwise too close to tell if one is within that margin. Signs are counted likewise. A percentage is null where the mean size is within the margin. Agreement between methods doesn't show that they're right.", "quantities": [{"quantity": "the threshold at 0 K of dissociative attachment, with the electron on what is lost, in eV", "methods_and_checks": ["A threshold is the least energy that an electron has to bring for the parts at rest, with no barrier or resonance calculated, and a negative one means that the step gives out energy. Single points in PySCF, in a triple-zeta basis with diffuse functions (quadruple zeta for CCSD(T)), on ωB97X-D3(BJ) structures, with a shared spin–orbit shift and, unless the value is vertical, zero-point energy. A member may never have been made. Each ion has the lowest form that any start reached. Other isomers weren't searched for, and may lie lower. Thresholds of attachment aren't checked against measurements."], "members": [{"member": "e⁻ + SiH(OMe)3 → Si(OMe)3 + H⁻", "ωB97M-V": 3.41, "PBE0-D3(BJ)": 3.33, "r²SCAN-D4": 3.22, "B2GP-PLYP-D3(BJ)": 3.53, "CCSD(T)": 3.43}, {"member": "e⁻ + GeH(OMe)3 → Ge(OMe)3 + H⁻", "ωB97M-V": 2.7, "PBE0-D3(BJ)": 2.73, "r²SCAN-D4": 2.59, "B2GP-PLYP-D3(BJ)": 2.92, "CCSD(T)": 2.85}, {"member": "e⁻ + SnH(OMe)3 → Sn(OMe)3 + H⁻", "ωB97M-V": 2.23, "PBE0-D3(BJ)": 2.23, "r²SCAN-D4": 2.06, "B2GP-PLYP-D3(BJ)": 2.39, "CCSD(T)": 2.33}], "agreement": {"margin": 0.05, "all methods": {"on_each_member's_sign": {"agree": 3, "disagree": 0}, "on_each_pair's_order": {"agree": 3, "disagree": 0}}, "PBE0-D3(BJ) against ωB97M-V": {"on_each_member's_sign": {"agree": 3, "disagree": 0}, "on_each_pair's_order": {"agree": 3, "disagree": 0}, "mean_difference": -0.0167, "mean_absolute_difference_as_percent_of_the_mean_size": 1.3, "mean_absolute_difference_in_changes_between_members_as_percent_of_their_mean_size": 9.3}, "r²SCAN-D4 against ωB97M-V": {"on_each_member's_sign": {"agree": 3, "disagree": 0}, "on_each_pair's_order": {"agree": 3, "disagree": 0}, "mean_difference": -0.157, "mean_absolute_difference_as_percent_of_the_mean_size": 5.6, "mean_absolute_difference_in_changes_between_members_as_percent_of_their_mean_size": 6.8}, "B2GP-PLYP-D3(BJ) against ωB97M-V": {"on_each_member's_sign": {"agree": 3, "disagree": 0}, "on_each_pair's_order": {"agree": 3, "disagree": 0}, "mean_difference": 0.167, "mean_absolute_difference_as_percent_of_the_mean_size": 6.0, "mean_absolute_difference_in_changes_between_members_as_percent_of_their_mean_size": 8.5}, "CCSD(T) against ωB97M-V": {"on_each_member's_sign": {"agree": 3, "disagree": 0}, "on_each_pair's_order": {"agree": 3, "disagree": 0}, "mean_difference": 0.09, "mean_absolute_difference_as_percent_of_the_mean_size": 3.2, "mean_absolute_difference_in_changes_between_members_as_percent_of_their_mean_size": 11.0}}}, {"quantity": "the threshold at 0 K of dissociative ionisation, in eV", "methods_and_checks": ["A threshold is the least energy that an electron has to bring for the parts at rest, with no barrier or resonance calculated, and a negative one means that the step gives out energy. Single points in PySCF, in a triple-zeta basis with diffuse functions (quadruple zeta for CCSD(T)), on ωB97X-D3(BJ) structures, with a shared spin–orbit shift and, unless the value is vertical, zero-point energy. A member may never have been made. Each ion has the lowest form that any start reached. Other isomers weren't searched for, and may lie lower. The check that follows covers only the members that are marked as within it. On 16 measured thresholds of dissociative ionisation (of halomethanes, three hydrides and three carbonyls), ωB97M-V is off by a mean of 0.25 eV (2.1%), which passes the limit of 3% that was set beforehand, as do its trends."], "members": [{"member": "e⁻ + SiH(OMe)3 → Si(OMe)3⁺ + H + 2 e⁻", "ωB97M-V": 10.12, "PBE0-D3(BJ)": 10.08, "r²SCAN-D4": 10.11, "B2GP-PLYP-D3(BJ)": 10.02, "CCSD(T)": 10.18}, {"member": "e⁻ + GeH(OMe)3 → Ge(OMe)3⁺ + H + 2 e⁻", "ωB97M-V": 10.54, "PBE0-D3(BJ)": 10.44, "r²SCAN-D4": 10.46, "B2GP-PLYP-D3(BJ)": 10.4, "CCSD(T)": 10.54}, {"member": "e⁻ + SnH(OMe)3 → Sn(OMe)3⁺ + H + 2 e⁻", "ωB97M-V": 10.62, "PBE0-D3(BJ)": 10.45, "r²SCAN-D4": 10.43, "B2GP-PLYP-D3(BJ)": 10.42, "CCSD(T)": 10.57}], "agreement": {"margin": 0.05, "all methods": {"on_each_member's_sign": {"agree": 3, "disagree": 0}, "on_each_pair's_order": {"agree": 2, "disagree": 0, "too_close_to_tell": 1}}, "PBE0-D3(BJ) against ωB97M-V": {"on_each_member's_sign": {"agree": 3, "disagree": 0}, "on_each_pair's_order": {"agree": 2, "disagree": 0, "too_close_to_tell": 1}, "mean_difference": -0.103, "mean_absolute_difference_as_percent_of_the_mean_size": 1.0, "mean_absolute_difference_in_changes_between_members_as_percent_of_their_mean_size": 26.0}, "r²SCAN-D4 against ωB97M-V": {"on_each_member's_sign": {"agree": 3, "disagree": 0}, "on_each_pair's_order": {"agree": 2, "disagree": 0, "too_close_to_tell": 1}, "mean_difference": -0.0933, "mean_absolute_difference_as_percent_of_the_mean_size": 0.9, "mean_absolute_difference_in_changes_between_members_as_percent_of_their_mean_size": 36.0}, "B2GP-PLYP-D3(BJ) against ωB97M-V": {"on_each_member's_sign": {"agree": 3, "disagree": 0}, "on_each_pair's_order": {"agree": 2, "disagree": 0, "too_close_to_tell": 1}, "mean_difference": -0.147, "mean_absolute_difference_as_percent_of_the_mean_size": 1.4, "mean_absolute_difference_in_changes_between_members_as_percent_of_their_mean_size": 20.0}, "CCSD(T) against ωB97M-V": {"on_each_member's_sign": {"agree": 3, "disagree": 0}, "on_each_pair's_order": {"agree": 2, "disagree": 0, "too_close_to_tell": 1}, "mean_difference": 0.00333, "mean_absolute_difference_as_percent_of_the_mean_size": 0.4, "mean_absolute_difference_in_changes_between_members_as_percent_of_their_mean_size": 22.0}}}, {"quantity": "the threshold at 0 K of dissociative attachment, with the electron on what remains, in eV", "methods_and_checks": ["A threshold is the least energy that an electron has to bring for the parts at rest, with no barrier or resonance calculated, and a negative one means that the step gives out energy. Single points in PySCF, in a triple-zeta basis with diffuse functions (quadruple zeta for CCSD(T)), on ωB97X-D3(BJ) structures, with a shared spin–orbit shift and, unless the value is vertical, zero-point energy. A member may never have been made. Each ion has the lowest form that any start reached. Other isomers weren't searched for, and may lie lower. Thresholds of attachment aren't checked against measurements."], "members": [{"member": "e⁻ + SiH(OMe)3 → Si(OMe)3⁻ + H", "ωB97M-V": 2.64, "PBE0-D3(BJ)": 2.61, "r²SCAN-D4": 2.67, "B2GP-PLYP-D3(BJ)": 2.75, "CCSD(T)": 2.72}, {"member": "e⁻ + GeH(OMe)3 → Ge(OMe)3⁻ + H", "ωB97M-V": 0.85, "PBE0-D3(BJ)": 0.88, "r²SCAN-D4": 0.86, "B2GP-PLYP-D3(BJ)": 0.95, "CCSD(T)": 1.0}, {"member": "e⁻ + SnH(OMe)3 → Sn(OMe)3⁻ + H", "ωB97M-V": -0.13, "PBE0-D3(BJ)": -0.15, "r²SCAN-D4": -0.17, "B2GP-PLYP-D3(BJ)": -0.18, "CCSD(T)": -0.09}], "agreement": {"margin": 0.05, "all methods": {"on_each_member's_sign": {"agree": 3, "disagree": 0}, "on_each_pair's_order": {"agree": 3, "disagree": 0}}, "PBE0-D3(BJ) against ωB97M-V": {"on_each_member's_sign": {"agree": 3, "disagree": 0}, "on_each_pair's_order": {"agree": 3, "disagree": 0}, "mean_difference": -0.00667, "mean_absolute_difference_as_percent_of_the_mean_size": 2.2, "mean_absolute_difference_in_changes_between_members_as_percent_of_their_mean_size": 2.2}, "r²SCAN-D4 against ωB97M-V": {"on_each_member's_sign": {"agree": 3, "disagree": 0}, "on_each_pair's_order": {"agree": 3, "disagree": 0}, "mean_difference": 0.0, "mean_absolute_difference_as_percent_of_the_mean_size": 2.2, "mean_absolute_difference_in_changes_between_members_as_percent_of_their_mean_size": 2.5}, "B2GP-PLYP-D3(BJ) against ωB97M-V": {"on_each_member's_sign": {"agree": 3, "disagree": 0}, "on_each_pair's_order": {"agree": 3, "disagree": 0}, "mean_difference": 0.0533, "mean_absolute_difference_as_percent_of_the_mean_size": 7.2, "mean_absolute_difference_in_changes_between_members_as_percent_of_their_mean_size": 5.8}, "CCSD(T) against ωB97M-V": {"on_each_member's_sign": {"agree": 3, "disagree": 0}, "on_each_pair's_order": {"agree": 3, "disagree": 0}, "mean_difference": 0.09, "mean_absolute_difference_as_percent_of_the_mean_size": 7.5, "mean_absolute_difference_in_changes_between_members_as_percent_of_their_mean_size": 4.0}}}]}